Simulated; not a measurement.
{"formula": "La3IrGa3Sn2", "space_group": "P-62m", "property": "optical response and colour of a metal", "method": {"name": "r²SCAN", "program": "dft", "known_error": "In our tests on 21 metals, its reflectance near 633 nm missed the measured one by 4 percentage points in the median, but by 19 to 28 in copper, TiN and AuAl₂, and in an earlier test by 38 in VN."}, "notes": ["The spectrum is that of independent particles, without local fields or spin–orbit coupling. The free electrons' damping isn't calculated, but taken as 0.1 eV. The transitions between bands are smeared by 0.1 eV, and their lifetimes, which would smooth peaks and dips, are left out.", "A reflectance is a flat surface's at normal incidence, and the colour is that of its mirror reflection in daylight. They and ε are means over polarisations. The film is free-standing and has that mean ε, and the sunlight is AM1.5G. The sphere is far smaller than the wavelength, and a value for a range is a mean over photon energy. The dip is the lowest clear local minimum from 390 to 750 nm, and its place is only rough.", "r²SCAN misplaces the f levels of La, so the transitions from or to them are unreliable.", "The lowest plasmon is taken as the first energy at which ε₁ rises through zero with an ε₂ under 2, or under 5 if that zero is sharp. The strongest peak of energy loss can lie far higher. Over 8 eV ε₁ often grazes zero, so the plasmon can be many eV wide, and another zero could have counted. Its energy hasn't been tested against measurement."], "structure": {"cell": {"a": 7.574, "c": 4.494}, "sites": [["La", "3f", 0.387, 0, 0], ["Ir", "1a", 0, 0, 0], ["Ga", "3g", 0.7885, 0, 0.5], ["Sn", "2d", "1/3", "2/3", 0.5]], "relaxed_in": "r²SCAN", "starting_structure": "a guess, made by putting other elements into a known structure and scaling its cell"}, "values": {"unscreened_plasma_energy_of_free_electrons_eV": 2.73, "least_unscreened_plasma_energy_over_polarisations_eV": 2.49, "polarisation_of_plasmon_and_onset": "along c", "lowest_plasmon_eV": 13.34, "interband_onset_eV": null, "reflectance_percent": {"450 nm": 52, "550 nm": 50, "633 nm": 51, "650 nm": 51}, "permittivity_at_633_nm": {"ε1": 6.9, "ε2": 22}, "dip_in_reflectance": {"wavelength_nm": 520, "reflectance_percent": 49}, "interband_ε2": {"0.5 eV": 10, "0.75 eV": 17, "1 eV": 24, "1.25 eV": 28, "1.5 eV": 31, "2 eV": 22, "3 eV": 19, "5 eV": 8.2}, "colour_CIELAB": {"L*": 76, "a*": 2, "b*": -2, "C*": 3}, "sunlight_absorbed_by_an_opaque_piece_percent": 47, "daylight_through_a_10_nm_film_percent": 22, "width_of_hyperbolic_range_eV": 0.0, "absorption_of_a_small_sphere_in_water_um2_per_um3": {"400 to 700 nm": 11, "700 to 1350 nm": 3.9}, "mean_interband_ε2_from_800_to_2500_nm": 23}, "ground_state": {"method": "r²SCAN", "program": "dft", "energy_above_hull_meV_per_atom": 81, "magnetic_order": "none"}, "notes_on_the_results": {"notes": ["The free electrons' plasma energy is 2.73 eV (2.5 across c and 3.2 along c). The plasmon is given for light polarised along c, where the crystal conducts best. That polarisation's ε₁ first rises through zero at 0.51 eV, but with an ε₂ of 10 that is too damped to count as a plasmon. The lowest zero that is sharp, or has little loss, is the plasmon at 13.34 eV.", "Up to 8 eV, the mean ε₂ of the transitions between bands has a local peak of 31 at 1.5 eV. For light polarised along c, the ε₂ of the transitions between bands is already over 1 at 0.3 eV, the lowest energy that is looked at, so no onset is given. A clear window, in which it stays under 1 just above the plasmon, is looked for only where the plasmon lies under 5 eV.", "At 633 nm, by axis, ε is 6.9 + 26i across c and 6.7 + 15i along c. Depending on the polarisation, it reflects 54% across c and 44% along c, a contrast of 10 points.", "The absorption of a small sphere of it in water has no strong, clear peak between 0.5 and 5 eV, but rises to 63 μm² per μm³ by 5 eV. The sphere's plasmon needs ε₁ near −3.5 and a small ε₂.", "From 4.66 eV to 5.10 eV, ε₁ is negative for one polarisation and positive for another, and that is the widest of several such stretches. But to count as hyperbolic it has to be larger in size than ε₂ in both, and no such range is 0.05 eV wide. Within that stretch it comes nearest at 4.88 eV, where ε is −4.6 + 7.6i across c and 1.7 + 8.4i along c."]}, "run_times": {"this_property": ["r²SCAN single point with independent-particle optics (9 atoms, 360 k-points, 165 bands, k·p interpolation between the k-points): 2.2 min on 4 vCPUs (AMD EPYC)."]}}